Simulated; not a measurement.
{"formula": "VF4", "space_group": "Pmna", "property": "altermagnetism and spin splitting", "method": {"name": "r²SCAN+U+rVV10 (U = 1 eV on V)", "program": "dft", "known_error": "Its classing of a given order agreed with a second analysis for all 137 antiferromagnets in our tests, and r²SCAN overstated the largest splitting by 40% in the one metal that we set against photoemission (Yang et al., arXiv:2405.12575)."}, "notes": ["These values belong to the calculated collinear order, which may well not be the real one, and another order would have others.", "In the calculated order, spins are opposed in all of the V–V pairs at 3.58 Å and in none at 4.57 Å. The real crystal's pattern can be another.", "The remaining notes are on the crystal's structure and ground state.", "In our tests on five chlorides and bromides, the gap in r²SCAN with a U was up to 1.5 eV too narrow. We have tested no fluoride, whose gap may be several eV too narrow.", "r²SCAN+U+rVV10 can choose the wrong magnetic order, or give one to a crystal that really has none.", "A U can give moments to a compound with one d electron that really has none, as it does the metal SrVO₃, and VO₂, whose ions really pair."], "caution": "Some of these results are doubtful; see the notes after them.", "values": {"is_altermagnet": true, "largest_spin_moment_within_a_sphere_μB": 0.75, "wave_type": "d", "mean_splitting_in_the_top_1_eV_of_filled_states_eV": 0.002, "mean_splitting_in_the_bottom_1_eV_of_empty_states_eV": 0.004, "largest_splitting_in_those_filled_states_eV": 0.007, "is_clearly_below_other_sorts_of_order": false, "best_other_order_less_best_altermagnet_meV_per_magnetic_atom": 0.0}, "structure": {"cell": {"a": 5.511, "b": 4.808, "c": 4.572}, "sites": [["V", "2a", 0, 0, 0], ["F", "4g", 0.25, 0.1498, 0.25], ["F", "4h", 0, 0.3004, 0.7922]], "relaxed_in": "r²SCAN+U+rVV10 (U = 1 eV on V)", "starting_structure": "a calculated one from the Materials Project"}, "ground_state": {"method": "r²SCAN+U+rVV10", "program": "dft", "energy_above_hull_meV_per_atom": 11, "magnetic_order": "antiferromagnetic"}, "notes_on_the_results": {"notes": ["It is an altermagnet, of d-wave type. No translation or inversion takes one spin's atoms to the other's, but a twofold rotation does. So the two spins' bands are split, with a sign that changes across two surfaces through Γ. Of the orders that were searched, the best that isn't an altermagnet lies within 0.5 meV per V of it, which is too close to rank. That compares the best order of each sort on the structure and k-points of the search's rougher runs, and so leaves out what each gains by relaxing. An order that alternates from cell to cell is no altermagnet. For each of the 7 distinct ways to double the cell, the one that is most like this order was also run, with no atom moved from this order's own relaxed structure. The lowest of those, which alternates across the (010) planes, lies within 0.5 meV per V of it, which is too close to rank. The energy that is given for the best other order counts the lowest of the doubled cells too.", "The splittings leave out spin–orbit coupling, and are between each band and the same band of the other spin at its k-point. A mean splitting is over a mesh of 1,009 k-points that is skewed to keep off the planes where symmetry allows no splitting. The largest splitting found in the top 1 eV of the filled states is 0.007 eV, between −0.16 and −0.16 eV from the valence top, at a point near k = (0, 0.2, 0.29). Bands are paired in order of energy, which understates a splitting where they cross. Here k is in the reciprocal axes of the conventional cell.", "The remaining notes are on the crystal's structure and ground state.", "The crystal lies 11 meV per atom above another structure of this formula, a measured one (COD 1539645) in space group P2_1/c."]}, "run_times": {"this_property": ["r²SCAN+U+rVV10 single point with band energies (10 atoms, 300 k-points, bands at 504 k-points, spin-polarised): 16 s on 16 vCPUs (AMD EPYC).", "r²SCAN+U+rVV10 single point, 8 runs (spin-polarised): from 7 s (10 atoms, 192 k-points) to 12 s (20 atoms, 96 k-points) on 16 vCPUs (AMD EPYC), summing to 83 s.", "Together these used 26 vCPU-minutes."]}}